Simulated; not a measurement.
{"formula": "Ca8Pt2Sn", "space_group": "C2/m", "property": "plasma frequency and Fermi velocity", "method": {"name": "r²SCAN", "program": "The DFT code and BoltzTraP2 26.3.1", "known_error": "In our tests on 28 metals, its plasma frequencies missed the measured ones by 13% in the median and were mostly too high, most of all in the magnets Fe and FeSn, at 1.7 and 2.6 times the measured."}, "notes": ["BoltzTraP2 interpolated the bands from 471 irreducible k-points. The sums over the Fermi surface are at 300 K, without spin–orbit coupling. The plasma frequency is Drude's, unscreened. All electrons are taken to have one mean free path λ, which isn't calculated. Correlations that make electrons heavier are left out."], "values": {"plasma_frequency_eV": 2.38, "rms_fermi_velocity_1e5_m_per_s": 3.8, "resistivity_times_mean_free_path_1e-16_ohm_m2": 34.6, "lowest_plasma_frequency_eV": 1.74, "highest_plasma_frequency_eV": 2.87, "resistivity_times_mean_free_path_along_best_axis_1e-16_ohm_m2": 24.0, "resistivity_times_mean_free_path_along_worst_axis_1e-16_ohm_m2": 58.4}, "structure": {"cell": {"a": 9.193, "b": 13.427, "c": 5.585, "beta": 103.32}, "sites": [["Ca", "4g", 0, 0.2448, 0], ["Ca", "4i", 0.3767, 0, 0.1992], ["Ca", "8j", 0.1934, 0.1342, 0.5792], ["Pt", "4h", 0, 0.3166, 0.5], ["Sn", "2a", 0, 0, 0]], "relaxed_in": "r²SCAN", "starting_structure": "a calculated one from the Alexandria database"}, "ground_state": {"method": "r²SCAN", "program": "dft", "energy_above_hull_meV_per_atom": 68, "magnetic_order": "none"}, "notes_on_the_results": {"notes": ["The plasma frequency is 2.87 eV at 4° from [10−1], 2.38 at 23° from the normal to the ab plane and 1.74 along b, with a root mean square of 2.38. On their own k-mesh, these sums have 0.46 states per eV and atom at the Fermi level.", "The resistivity times λ is 24.0 × 10⁻¹⁶ Ω m² along [10−1], 35.8 at 26° from the normal to the ab plane and 58.4 along b, with a harmonic mean of 34.6."]}, "run_times": {"this_property": ["r²SCAN single point with band energies, 5 runs (11 atoms, 144 k-points): from 15 s (bands at 72 k-points) to 26 s (bands at 320 k-points) on 16 vCPUs (AMD EPYC), summing to 1.8 min.", "BoltzTraP2, band interpolation and Boltzmann transport, 3 runs (11 atoms, 6 bands): from 2 s (72 irreducible k-points) to 4 s (471 irreducible k-points) on 4 vCPUs (AMD EPYC), summing to 8 s.", "Together these used 29 vCPU-minutes."]}}